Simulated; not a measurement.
{"material": "amorphous As₃₇Ge₂₈Se₃₅", "family": "selector and phase-change alloys", "design": {"base": "Se", "second": "Ge", "second_percent": 28, "third": "As", "third_percent": 37, "fourth": null, "fourth_percent": 0}, "nominal_atomic_percent": {"As": 37.0, "Ge": 28.0, "Se": 35.0}, "method": "One cell of this glass, which learned potentials quenched from the melt and DFT then relaxed. One cell's values scatter about the glass's. The melts were cooled under a load, which was chosen to bring six trial glasses near their measured densities. So fast a quench leaves more disorder than a real glass has, and the composition may really crystallise or unmix. VASP then calculated the cells in r²SCAN+rVV10 at one k-point, without spin. A cell counts as relaxed if no force is over 0.15 eV/Å. A learned potential proposes how the ions follow a strain or a field, and directions in which it slides are pinned. That can leave one cell's modulus a fifth too high. The moduli are Voigt's averages, an upper bound. Neighbours are counted within 0.4 Å of the sum of their covalent radii but not across four-membered rings, and their means are over the atoms. The mean bond length averages each kind of bond's median. The formation energy is from the elements' crystals and molecules, whose runs had their own cutoff and k-meshes, with no correction. The electrons' responses are plain r²SCAN's. The spectrum is of independent electrons on a finer mesh, with the empty bands raised by HSE06's shift. Tauc's line is fitted where α is 100,000 to 400,000 per cm. The index is at 1550 nm, from that spectrum alone. The index leaves out the defects' absorption, below the Tauc gap or under 0.25 eV in r²SCAN. A nearly gapless cell's index can be a fifth from the others'.", "check_against_measurements": {"summary": "Against measurements on chalcogenide films and glasses, this method's mean error, and its root-mean-square error in a change, were: density 3% low and 4% (32 cases, and 1 with no value); Young's modulus 14% low and 20% (32 cases); index 7% high and 11% (18 cases); dielectric constant κ 4% high and 24% (8 cases, and 2 with no value); Tauc gap 22% low and 29% (27 cases). Over amorphous materials of all sorts, they were 1% high and 2% for 50 bond lengths, and 1% high and 13% for 53 coordination numbers. Between like materials the Tauc gap did no better than predicting no change. There were too few cases to judge dielectric constant κ. No formation energy or thermal conductivity was compared.", "properties": {"density": {"bar": "met", "least_change_taken_as_resolved": "10%"}, "Young's modulus": {"bar": "missed, with an error in a change of 20%, against a bar of 13% and 44% for predicting no change", "least_change_taken_as_resolved": "22%"}, "refractive index": {"bar": "missed, with an error in a change of 11%, against a bar of 3.5% and 22% for predicting no change", "least_change_taken_as_resolved": "13%"}, "mean bond length": {"bar": "missed, with an error in a change of 2.7% among films, against a bar of 2% and 22% for predicting no change", "least_change_taken_as_resolved": "4%"}, "mean coordination number": {"bar": "missed, with an error in a change of 13% (15% among films), against a bar of 10% and 69% for predicting no change", "least_change_taken_as_resolved": "17%"}}, "failed": {"Tauc gap, between like materials": "an error in a change of 29%, against a bar of 9% and 24% for predicting no change"}}, "atoms_in_the_cell": {"As": 38, "Ge": 29, "Se": 36}, "density_g_per_cm3": 4.701, "youngs_modulus_gpa": 28.362, "mean_coordination": 2.951, "mean_bond_length_angstrom": 2.447, "formation_energy_ev_per_atom": -0.049, "static_dielectric_constant": 14.013, "refractive_index": 3.383, "tauc_gap_ev": 0.928, "bulk_modulus_gpa": 21.806, "shear_modulus_gpa": 11.051, "electronic_dielectric_constant": 10.395, "hse06_gap_between_levels_at_gamma_ev": 0.869, "failures": [], "structure_from_the_learned_potential": {"cubic_cell_side_angstrom": 14.001, "positions_angstrom": {"As": [[0.45, 13.291, 8.047], [9.588, 9.026, 4.462], [11.014, 7.521, 11.081], [6.885, 3.06, 1.457], [12.674, 2.194, 11.223], [7.925, 5.198, 4.826], [6.719, 10.809, 5.448], [3.664, 5.241, 5.947], [11.04, 0.474, 1.688], [8.58, 9.691, 13.102], [12.464, 8.974, 12.461], [0.31, 1.798, 8.155], [11.565, 0.491, 4.209], [7.476, 7.274, 10.594], [0.667, 0.603, 11.695], [0.525, 2.818, 5.95], [2.387, 9.228, 11.169], [4.661, 12.124, 6.077], [12.442, 10.732, 2.011], [11.255, 1.261, 9.398], [10.439, 11.435, 13.097], [8.813, 9.499, 6.768], [5.678, 8.71, 4.65], [5.654, 4.556, 7.302], [0.153, 2.422, 2.1], [9.12, 9.091, 10.787], [10.01, 5.979, 12.71], [2.004, 13.399, 9.972], [13.332, 0.46, 0.828], [4.671, 5.494, 3.679], [7.07, 6.53, 6.766], [7.04, 3.11, 5.836], [7.48, 0.67, 1.225], [4.307, 12.628, 2.673], [12.105, 5.095, 13.674], [11.829, 12.487, 5.732], [10.411, 12.073, 1.548], [1.532, 9.787, 8.822]], "Ge": [[6.971, 12.826, 9.225], [12.44, 13.127, 9.514], [0.14, 12.494, 2.046], [0.311, 7.86, 11.249], [6.551, 11.989, 3.351], [11.586, 10.528, 4.312], [3.174, 10.624, 1.887], [9.199, 7.652, 0.369], [13.746, 5.433, 11.855], [5.85, 3.343, 3.71], [3.857, 7.4, 10.502], [5.217, 13.707, 0.628], [12.631, 7.408, 0.321], [9.247, 0.901, 10.86], [9.965, 11.669, 7.169], [13.985, 1.197, 4.212], [2.641, 2.457, 1.904], [2.966, 2.885, 5.779], [9.908, 3.912, 4.146], [2.632, 1.526, 9.037], [8.237, 4.314, 11.464], [6.061, 8.847, 2.163], [11.4, 7.563, 5.563], [6.924, 11.464, 11.491], [12.9, 5.359, 5.655], [3.624, 9.904, 5.436], [0.636, 5.611, 2.413], [8.627, 6.326, 8.606], [3.106, 4.512, 11.293]], "Se": [[9.18, 3.639, 1.865], [12.054, 4.538, 3.468], [7.091, 1.198, 9.908], [13.725, 8.2, 8.959], [2.529, 5.738, 9.348], [9.442, 2.475, 12.598], [11.013, 11.279, 9.272], [0.787, 7.736, 1.137], [4.072, 1.315, 7.163], [13.147, 12.768, 11.767], [1.916, 9.808, 3.762], [8.694, 13.014, 12.45], [3.134, 4.883, 1.897], [3.704, 1.519, 0.022], [7.648, 0.057, 3.557], [10.427, 7.877, 7.897], [1.063, 13.088, 4.206], [8.295, 13.331, 7.231], [5.728, 8.381, 9.36], [9.51, 4.282, 9.294], [4.948, 12.58, 12.545], [10.927, 7.775, 1.976], [3.914, 1.708, 3.832], [7.223, 6.871, 1.454], [7.542, 10.653, 1.692], [1.415, 4.106, 12.924], [4.19, 8.846, 0.716], [4.749, 12.035, 8.448], [4.654, 6.018, 12.273], [1.649, 11.637, 0.401], [13.25, 4.148, 9.927], [4.09, 2.482, 10.684], [12.998, 9.394, 5.849], [10.147, 1.898, 5.481], [2.927, 8.503, 7.257], [0.858, 6.443, 4.666]]}}, "structure_relaxed_by_dft": {"cubic_cell_side_angstrom": 14.017, "positions_angstrom": {"As": [[0.383, 13.208, 8.04], [9.696, 9.289, 4.512], [11.105, 7.521, 11.135], [6.9, 3.157, 1.467], [12.653, 2.156, 11.429], [7.901, 5.241, 4.763], [6.836, 10.857, 5.469], [3.582, 5.214, 5.97], [11.119, 0.497, 0.884], [8.508, 9.59, 12.976], [12.534, 9.067, 12.443], [0.23, 1.716, 8.155], [11.21, 0.562, 4.24], [7.593, 6.892, 10.555], [0.711, 0.549, 11.712], [0.38, 2.827, 5.985], [2.55, 9.176, 11.196], [4.744, 12.094, 6.144], [12.525, 10.925, 2.154], [11.286, 1.186, 9.617], [10.405, 11.275, 13.063], [8.896, 9.561, 6.813], [5.836, 8.744, 4.605], [5.622, 4.517, 7.288], [13.943, 2.477, 2.083], [9.087, 8.892, 10.705], [10.089, 5.926, 12.704], [1.982, 13.308, 9.935], [13.544, 0.539, 0.635], [4.578, 5.545, 3.712], [6.984, 6.522, 6.7], [6.986, 3.135, 5.746], [7.418, 0.75, 1.254], [4.394, 12.625, 2.816], [12.161, 5.25, 13.846], [11.802, 12.771, 5.916], [10.562, 12.241, 1.446], [1.733, 9.778, 8.86]], "Ge": [[7.037, 12.788, 9.186], [12.456, 13.05, 9.626], [0.195, 12.678, 2.064], [0.392, 7.881, 11.322], [6.692, 12.055, 3.362], [11.729, 10.788, 4.49], [3.239, 10.66, 1.973], [9.241, 7.625, 0.29], [13.765, 5.452, 11.957], [5.743, 3.385, 3.658], [3.919, 7.255, 10.524], [5.139, 13.778, 0.755], [12.667, 7.59, 0.354], [9.321, 0.783, 11.119], [9.954, 11.804, 7.236], [13.681, 1.24, 4.209], [2.451, 2.55, 1.896], [2.829, 2.866, 5.733], [9.932, 3.92, 4.326], [2.58, 1.413, 8.95], [7.791, 3.674, 10.524], [6.189, 8.933, 2.126], [11.486, 7.675, 5.497], [6.896, 11.525, 11.667], [12.899, 5.409, 5.677], [3.759, 9.869, 5.458], [0.614, 5.697, 2.332], [8.689, 6.189, 8.413], [3.081, 4.398, 11.342]], "Se": [[9.237, 3.446, 2.038], [11.964, 4.702, 3.488], [7.121, 1.112, 10.201], [13.826, 8.324, 9.031], [2.455, 5.662, 9.433], [9.265, 2.764, 12.375], [10.815, 11.355, 9.43], [0.82, 7.895, 1.164], [4.02, 1.297, 7.073], [13.295, 12.661, 11.824], [2.013, 9.811, 3.844], [8.692, 13.002, 12.724], [3.116, 4.973, 1.855], [3.485, 1.41, 0.078], [7.689, 0.168, 3.595], [10.488, 7.799, 7.875], [1.085, 13.324, 4.194], [8.222, 13.438, 7.153], [5.836, 8.03, 9.309], [9.521, 4.018, 8.712], [4.921, 12.52, 12.727], [10.903, 8.115, 1.895], [3.819, 1.779, 3.749], [7.261, 6.898, 1.433], [7.676, 10.741, 1.653], [1.394, 4.017, 12.981], [4.27, 8.913, 0.743], [4.822, 11.952, 8.546], [4.661, 5.884, 12.329], [1.752, 11.717, 0.485], [13.14, 4.109, 10.077], [4.018, 2.38, 10.636], [13.122, 9.437, 5.871], [10.411, 2.14, 5.893], [3.078, 8.446, 7.283], [0.907, 6.341, 4.669]]}}, "run_times": ["melt and quench on a learned NEP in LAMMPS, and an anneal on PET-MAD-S 1.6, 6 runs (97 to 103 atoms): 1,687 to 1,845 s each on 4 vCPUs (AMD EPYC).", "r²SCAN+rVV10 relaxation in VASP, 6 runs (97 to 103 atoms): 539 to 2,002 s each on 16 vCPUs (AMD EPYC, Intel Xeon).", "r²SCAN response to a field in VASP, 4 runs (97 to 103 atoms): 1,143 to 4,625 s each on 16 vCPUs (AMD EPYC, Intel Xeon).", "r²SCAN+rVV10 force constants in VASP, 4 runs (97 to 103 atoms): 400 to 812 s each on 16 vCPUs (AMD EPYC).", "r²SCAN+rVV10 elastic constants in VASP, 6 runs (97 to 103 atoms): 691 to 1,659 s each on 16 vCPUs (AMD EPYC, Intel Xeon).", "HSE06 levels in VASP, 4 runs (97 to 103 atoms): 132 to 413 s each on 16 vCPUs (AMD EPYC, Intel Xeon).", "r²SCAN optical spectrum in VASP, 4 runs (97 to 103 atoms): 588 to 1,011 s each on 16 vCPUs (AMD EPYC)."]}